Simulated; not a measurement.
{"formula": "CuHgF4", "space_group": "I4/mcm", "property": "magnetic ground state among collinear orders", "method": {"name": "r²SCAN", "program": "dft", "known_error": "On insulators without a U in our tests, it told rightly whether a magnet has a net moment or is an antiferromagnet in 124 of 135, missed measured ordered moments by 0.4 μB on average, and gave an order to 9 of 22 that really have none. Its competing phases and elements may have used any of our builds. Put on one zero, their energies agreed within 0.13 meV per atom in nine of ten, but about one magnetic run in fifty ended in another state."}, "notes": ["The moments are spins alone, and a site's is that within a sphere whose radius is about 0.4 of its atom's shortest bond.", "The values with spin–orbit coupling rest on a further run, with no atom moved and the spins started along c. All the others leave it out."], "caution": "Some of these results are doubtful; see the notes after them.", "structure": {"cell": {"a": 5.441, "c": 10.43}, "sites": [["Cu", "4d", 0, 0.5, 0], ["Hg", "4a", 0, 0, 0.25], ["F", "16l", 0.178, 0.678, 0.1252]], "relaxed_in": "r²SCAN", "starting_structure": "a calculated one, made by putting other elements into a structure from the Materials Project or the Crystallography Open Database and relaxing it with the learned potential PET-OMat"}, "values": {"magnetic_order": "antiferromagnetic", "kind_of_order_is_decided_in_this_method": true, "net_moment_μB_per_formula_unit": 0.0, "site_moments_μB": {"Cu": [0.75, -0.75], "F": [0.06, -0.06]}, "with_spin_orbit": {"sizes_of_spin_moments_μB": {"Cu": 0.75}}, "without_it_on_the_same_k_points": {"sizes_of_spin_moments_μB": {"Cu": 0.75}}, "list_of_orders": [{"order": "the ground state's order (spins opposed in none of the Cu–Cu pairs at 3.85 Å and all at 5.22 Å)", "energy_meV_per_magnetic_atom": -1.5}, {"order": "spins opposed in all of the Cu–Cu pairs at 3.85 Å and none at 5.22 Å", "energy_meV_per_magnetic_atom": -1.0}, {"order": "spins opposed in half of the Cu–Cu pairs at 3.85 Å and none at 5.22 Å", "energy_meV_per_magnetic_atom": -0.7}, {"order": "spins opposed in half of the Cu–Cu pairs at 3.85 Å and half at 5.22 Å", "energy_meV_per_magnetic_atom": -0.6}, {"order": "parallel spins", "energy_meV_per_magnetic_atom": 0}]}, "ground_state": {"method": "r²SCAN", "program": "dft", "energy_above_hull_meV_per_atom": 0}, "notes_on_the_results": {"notes": ["By their coarse meshes of k-points, the list's energies can be several meV off.", "Spins are parallel out to 3.85 Å, and opposed in all of the Cu–Cu pairs at 5.22 Å and in none at 5.44 Å. The spins form alternating (001) layers, 5.2 Å apart.", "This is the lowest state found from eight collinear starts. The list's distances and energies, per Cu, are from rougher runs with fewer k-points, on the structure relaxed from parallel spins. With the full k-points, and relaxed only where that promised a gain, this state lies 1.4 meV per Cu below parallel spins. Relaxing this order promised next to no gain, so its structure is the one to which the parallel start relaxed. The list leaves out further states, from −0.2 up.", "Without a U, the gap in r²SCAN of a compound with moments on an open d shell can be several times too narrow."]}}